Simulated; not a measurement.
{"formula": "MgFe2Al10", "space_group": "Cmcm", "property": "altermagnetism and spin splitting", "method": {"name": "r²SCAN", "program": "dft", "known_error": "Its classing of a given order agreed with a second analysis for all 137 antiferromagnets in our tests, so it is as sure as the calculated order and structure."}, "notes": ["In the calculated order, spins are opposed in all of the Fe–Fe pairs at 4.41 Å and in none at 4.45 Å. The real crystal's pattern can be another.", "The remaining notes are on the crystal's structure and ground state.", "r²SCAN puts the magnetic metals Cr, Fe and Co too low in energy beside many of their compounds, so one that has been made can seem unstable, most of all where that element is among its competing phases.", "r²SCAN can give a metal moments that are too large, or that the real one lacks, and can choose the wrong order."], "structure": {"cell": {"a": 8.895, "b": 10.054, "c": 8.824}, "sites": [["Mg", "4c", 0, 0.1304, 0.25], ["Fe", "8d", 0.25, 0.25, 0], ["Al", "8e", 0.2305, 0, 0], ["Al", "8f", 0, 0.1474, 0.5943], ["Al", "8f", 0, 0.3723, 0.0407], ["Al", "8g", 0.1541, 0.6277, 0.25], ["Al", "8g", 0.2214, 0.3591, 0.25]], "relaxed_in": "r²SCAN", "starting_structure": "a calculated one from the Alexandria database"}, "values": {"is_altermagnet": false, "largest_spin_moment_within_a_sphere_μB": 1.16, "best_other_order_less_best_altermagnet_meV_per_magnetic_atom": -8.9}, "ground_state": {"method": "r²SCAN", "program": "dft", "energy_above_hull_meV_per_atom": 25, "magnetic_order": "antiferromagnetic"}, "notes_on_the_results": {"notes": ["It isn't an altermagnet, since a translation takes one spin's atoms to the other's, which makes the two spins' bands the same at every k-point. Of the orders that were searched, the best altermagnet lies 8.9 meV per Fe higher. That compares the best order of each sort on the structure and k-points of the search's rougher runs, and so leaves out what each gains by relaxing."]}}